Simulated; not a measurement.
{"fragment": "CH2C(C)CH2", "formula": "C4H4", "face": "Ni₂Al₃(10-11)", "about": "Part of a network of reactions for the thermal atomic layer deposition of Ni2Al3 on itself. The slab was cut from the crystal at rev-vdW-DF2's lattice (a = 4.023, c = 4.895 Å), and is 8.5 Å thick, with its lowest 56% of atoms held and Al outermost. In rev-vdW-DF2 it had the lowest surface energy of 27 endings of 9 low-index faces that aren't polar, each in its smallest cell, at chemical potentials midway between those of the film's equilibria with its two neighbouring solids. In rev-vdW-DF2's tests of this slab with Cl, CO and an adatom, a finer k-mesh than the energies' moved an energy of adsorption by up to 0.01 eV (0.9%), a wider cell (where the site was the same) by 0.01 eV (0.9%), and more held layers by 0.04 eV (2.9%), where the percentages are of those energies' mean size.", "method": "Plane-wave PAW DFT. rev-vdW-DF2 made the structures and vibrations, from starts that learned potentials proposed, and r²SCAN+rVV10, optB88-vdW and RPBE are single points on those structures. optB88-vdW is close kin to rev-vdW-DF2, so their agreement shows little, and RPBE has no dispersion, so it binds large fragments too weakly. A star marks what is adsorbed. Each fragment is alone in its cell on a clean face, where a film that grows is crowded and rough. Energies are electronic, with no zero-point energy unless they say so. The slab is Al60Ni30, with its lowest 50 atoms held, in a cell of 1.21 nm² by 25 Å, with a dipole correction. Its k-mesh is 2×2 shifted for structures and 3×3 for energies, which are extrapolated from a Gaussian smearing of 0.2 eV. Each energy had a search for lower electronic states. rev-vdW-DF2's also tested for a magnet, and the other methods have spin only where it found one. Free molecules and solids were relaxed in rev-vdW-DF2 too, in cells and meshes of their own, and each method has one cutoff for them and the slab. Atoms count as bonded within 1.22 times the sum of their covalent radii plus 0.1 Å, and hollows of different stacking aren't told apart. Wavenumbers are with the slab held still, so by the reduced mass the stretch of a bond to one of its atoms is too low, by up to about half where that atom is much the lighter.", "search": "The learned potential PET-MAD relaxed 112 starts, which were made by docking it at random sites. It then tried 64 changes to the lowest. Another learned potential relaxed 144 more starts. DFT relaxed 2 of the proposed structures.", "known_errors": ["Against 9 binding energies of H, O and small molecules on Ru, Rh and Ir, derived from measurements, the mean absolute error was 0.33 eV (29% of the mean size) in rev-vdW-DF2, 0.49 (43%) in r²SCAN+rVV10, 0.33 (29%) in optB88-vdW and 0.29 (25%) in RPBE. In rev-vdW-DF2, all of them were too strong. RPBE's error is mostly that of NH₃ and two alkanes, which it binds too weakly or not at all. In rev-vdW-DF2, 7 differences between them of over 0.2 eV (0.61 on average) were 25% off, and 100% had the right sign. So rev-vdW-DF2 missed our pass mark (0.2 eV and 25%, with differences under 50% off and 85% right in sign). Trends between faces are barely tested. No measured case had a halogen, a precursor or a large ligand, or was on Mo or a compound.", "A random 75 early fragments were searched again, about three times as hard and from another seed. In rev-vdW-DF2 that found a state over 0.1 eV lower (3% of a mean formation energy) in 6 of them, by at most 0.8 eV. The larger ones among them had had about 50 to 65 starts on PET-MAD, where later ones have 112."], "first_starts_that_became_something_else_on_PET-MAD": {"cyclo[C(CH2)CCH2]*": 9, "cyclo[C(C)CH2CH2]*": 1}, "formation_energy_eV": {"reaction": "4 CH4(g) → CH2C(C)CH2* + 6 H2(g)", "rev-vdW-DF2": 3.39, "r²SCAN+rVV10": 3.74, "optB88-vdW": 3.28, "RPBE": 4.57, "range": "1.29 eV, 34% of their mean size (0.46 eV without RPBE)", "signs": "agree"}, "in_rev-vdW-DF2": {"bonded": "C to 4 Al; C to 2 Al; C to 1 Al (×2)", "bonds_to_the_slab_Å": {"C1–Al(s)": [1.95, 1.99, 2.29, 2.41], "C2–Al(s)": [2.37, 2.44], "C3–Al(s)": [2.06], "C6–Al(s)": [2.16]}, "own_bonds_Å": {"C1–C2": 1.45, "C2–C3": 1.46, "C3–H4": 1.09, "C3–H5": 1.1, "C2–C6": 1.43, "C6–H7": 1.09, "C6–H8": 1.1}, "bader_charge_e": -2.95, "bader_charges_e": {"C1": -1.93, "C2": -0.07, "C3": -0.55, "H4": 0.01, "H5": 0.02, "C6": -0.46, "H7": 0.01, "H8": 0.02}, "work_function_eV": {"clean": 3.87, "with_it": 3.88}, "largest_move_of_a_slab_atom_Å": 0.4, "poses_and_their_eV_above_it_on_the_structures_mesh": [["C to 4 Al; C to 2 Al; C to 1 Al (×2)", 0.0], ["C to 2 Al and 1 Ni; C to 1 Al (×3)", 0.48]], "structure_Å": "C1 0.00 0.00 0.98; C2 -0.27 0.98 2.00; C3 0.81 1.94 2.26; H4 0.56 2.79 2.91; H5 1.75 1.46 2.55; C6 -1.64 1.26 2.29; H7 -1.88 2.11 2.94; H8 -2.29 0.39 2.43; Al(s) -1.69 1.28 0.13; Al(s) 1.61 -0.67 0.01; Al(s) 1.01 2.05 0.21; Al(s) -1.04 -1.36 0.03"}, "run_times": ["a search for a fragment's poses with the learned potential PET-MAD (98 atoms): 655 s on 16 vCPUs (AMD EPYC).", "relaxations with a learned potential, and not DFT (98 atoms): 35 s on one shared H100.", "rev-vdW-DF2 relaxation of a slab, 3 runs (90 to 98 atoms): 31 to 115 s each on 16 vCPUs (AMD EPYC, Intel Xeon).", "rev-vdW-DF2 single point on a slab, with a search for lower electronic states, 3 runs (90 to 98 atoms): 43 to 650 s each on 16 vCPUs (Intel Xeon).", "r²SCAN+rVV10 single point on a slab, with a search for lower electronic states, 2 runs (90 to 98 atoms): 135 to 169 s each on 16 vCPUs (AMD EPYC).", "optB88-vdW single point on a slab, with a search for lower electronic states, 2 runs (90 to 98 atoms): 32 to 188 s each on 16 vCPUs (AMD EPYC, Intel Xeon).", "RPBE single point on a slab, with a search for lower electronic states, 2 runs (90 to 98 atoms): 42 to 44 s each on 16 vCPUs (AMD EPYC).", "rev-vdW-DF2 force constants of an adsorbate by finite differences in the DFT code, 2 runs (98 atoms): 849 to 864 s each on 16 vCPUs (Intel Xeon)."]}